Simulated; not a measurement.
{"formula": "BaSnSiSe4", "space_group": "P2_1/m", "property": "band gap under pressure", "method": {"name": "r²SCAN+rVV10, from cells of slightly less and more volume with the shape and atoms relaxed, at 0 K", "program": "dft", "known_error": "In our tests of r²SCAN on nine mostly stiff crystals without moments, the gap's dE/d ln V was on average 1.0 eV from the measured one and its dE/dP 7 meV per GPa, though a soft crystal's error per GPa can be many times that."}, "notes": ["The slopes leave out spin–orbit coupling, which can change them.", "The remaining notes are on the crystal's structure and ground state.", "The gap in r²SCAN+rVV10 is typically 20 to 30% too narrow, by our tests."], "caution": "Some of these results are doubtful; see the notes after them.", "values": {"gap_slope_with_pressure_meV_per_GPa": null, "gap_slope_with_log_volume_eV": null, "least_direct_gap_slope_with_log_volume_eV": 2.33, "hydrostatic_bulk_modulus_GPa": 23.7}, "structure": {"cell": {"a": 6.923, "b": 6.949, "c": 8.796, "beta": 108.84}, "sites": [["Ba", "2e", 0.2273, 0.25, 0.4376], ["Sn", "2e", 0.261, 0.25, 0.9738], ["Si", "2e", 0.7166, 0.25, 0.8062], ["Se", "2e", 0.9061, 0.25, 0.639], ["Se", "2e", 0.9095, 0.25, 0.0704], ["Se", "4f", 0.4918, 0.0087, 0.2456]], "relaxed_in": "r²SCAN+rVV10", "starting_structure": "a calculated one from the Alexandria database"}, "ground_state": {"method": "r²SCAN+rVV10", "program": "dft", "energy_above_hull_meV_per_atom": 28, "band_gap_eV": 2.12, "band_gap_with_spin_orbit_eV": 2.1, "magnetic_order": "none"}, "notes_on_the_results": {"notes": ["With 2% less and more volume (steps of 0.02 in ln V), and the shape and atoms relaxed, the pressure changes by +0.52 and −0.43 GPa, which is a bulk modulus of 23.7 GPa. Each 1% of volume changes a by 0.80%, b by 0.22% and c by −0.06%, and the angles too.", "The r²SCAN+rVV10 gap changes by −75 meV when squeezed and by +85 meV when stretched. Those make no single slope. The squeezed side alone gives a dE/d ln V of 3.74 eV and the stretched side 4.23, and neither counts as a result.", "The least direct gap changes by −48 meV when squeezed and by +45 meV when stretched, so its dE/d ln V is 2.33 eV and its dE/dP is −98.2 meV per GPa.", "A small strain leads to a lower energy, so the structure may be unstable, and these results are for it with its symmetry kept."]}, "run_times": {"this_property": ["r²SCAN+rVV10 relaxation in a fixed cell, 9 runs (14 atoms, 96 k-points): from 16 s (3 steps) to 38 s (7 steps) on 16 vCPUs (AMD EPYC), summing to 3.9 min.", "r²SCAN+rVV10 single point with band energies, 3 runs (14 atoms, 24 k-points): from 10 s to 12 s (both of those: bands at 52 k-points) on 16 vCPUs (AMD EPYC), summing to 32 s.", "Together these used 70 vCPU-minutes."]}}